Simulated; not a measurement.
{"formula": "Li4CrOsO6", "space_group": "C2", "property": "Bader charges", "method": {"name": "r²SCAN+U (U = 1 eV on Cr), with Bader's analysis of the density", "program": "our DFT code", "known_error": "In our tests on over 100 crystals, our DFT code's and VASP's mean charges of an element differed by 0.01 e in the median, and by about 0.3 e at most, in perchlorates, where our DFT code's match a calculation with all the electrons."}, "notes": ["A Bader charge is not an oxidation state: in a salt it's usually smaller, and in an alloy it also counts how the atoms share the space.", "Our own script averages the atoms' charges, and gives any maximum of the density on a bond between two like atoms of a non-metal or metalloid to those atoms.", "The values leave out spin–orbit coupling.", "The remaining notes are on the crystal's structure and ground state.", "With spin–orbit coupling a gap in r²SCAN+U is usually too narrow, so it needn't be nearer the real one than the gap without.", "The magnetic orders were compared without spin–orbit coupling, which is strong on Os, and can change which is lowest.", "r²SCAN+U can choose the wrong magnetic order, or give one to a crystal that really has none."], "caution": "The crystal's structure or ground state is in some doubt; see the notes after the results.", "structure": {"cell": {"a": 5.049, "b": 8.726, "c": 5.09, "beta": 109.48}, "sites": [["Li", "2a", 0, 0, 0], ["Li", "2a", 0, 0.3184, 0], ["Li", "2a", 0, 0.6633, 0], ["Li", "2b", 0, 0.16, 0.5], ["Cr", "2b", 0, 0.8272, 0.5], ["Os", "2b", 0, 0.4934, 0.5], ["O", "4c", 0.2292, 0.6591, 0.7344], ["O", "4c", 0.2459, 0.4865, 0.2694], ["O", "4c", 0.2498, 0.8356, 0.2685]], "relaxed_in": "r²SCAN+U (U = 1 eV on Cr)", "starting_structure": "a calculated one from the Open Quantum Materials Database"}, "values": {"mean_charges_e": {"Li": 0.9, "Cr": 1.84, "Os": 2.24, "O": -1.28}, "mean_basin_volumes_Å3": {"Li": 2.9, "Cr": 7.5, "Os": 10.6, "O": 12.7}}, "ground_state": {"method": "r²SCAN+U", "program": "our DFT code", "energy_above_hull_meV_per_atom": 0, "magnetic_order": "antiferromagnetic"}, "notes_on_the_results": {"notes": ["The remaining notes are on the crystal's structure and ground state.", "The crystal has moments on Os, which has no U, and in our tests on such compounds the gap in r²SCAN+U was typically a third of HSE06's."]}, "run_times": {"this_property": ["Our DFT code, r²SCAN+U single point with Bader charges (24 atoms, 225 k-points, spin-polarised): 1.7 min on 16 vCPUs (Intel Xeon)."]}}